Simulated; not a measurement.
{"formula": "BaMgNiH4", "space_group": "P2_13", "property": "band gap", "method": {"name": "HSE06, without phonons or spin–orbit coupling, but for the values that name the coupling", "program": "dft", "known_error": "In our tests on eight compounds of Cr, Fe, Co or Ni without moments, HSE06's gap was always wider than the measured one, by 0.5 to 2.3 eV, about as much as it lay above plain r²SCAN's."}, "notes": ["HSE06's band edges were sought on its k-mesh, at points where the ground state's bands lie at or near their edges, and where its own levels pointed to a narrower gap. So a place that symmetry doesn't fix is usually taken from those bands, and is only rough.", "Coordinates of k are in the reciprocal axes of the conventional cell."], "values": {"band_gap_eV": 2.45, "gap_type": "indirect", "valence_top_at": "M", "conduction_bottom_at": "X", "least_direct_gap_eV": 2.64, "least_direct_gap_at": "near k = (0.39, 0.21, 0)", "band_gap_with_spin_orbit_eV": 2.44}, "structure": {"cell": {"a": 7.098}, "sites": [["Ba", "4a", 0.3388, 0.3388, 0.3388], ["Mg", "4a", 0.6462, 0.6462, 0.6462], ["Ni", "4a", 0.0739, 0.0739, 0.0739], ["H", "4a", 0.9442, 0.9442, 0.9442], ["H", "12b", 0.0264, 0.5968, 0.2286]], "relaxed_in": "r²SCAN", "starting_structure": "a guess, made by putting other elements into another crystal's structure, and relaxing or resizing it with learned potentials"}, "ground_state": {"method": "r²SCAN", "program": "dft", "energy_above_hull_meV_per_atom": 0, "band_gap_eV": 1.77, "magnetic_order": "none"}, "notes_on_the_results": {"notes": ["The gap with spin–orbit coupling is HSE06's, less the 0.01 eV that the coupling takes from the gap in r²SCAN on this structure."]}, "run_times": {"this_property": ["HSE06 single point with band energies (28 atoms, 32 k-points, bands at 1 k-point): 98 s on 16 vCPUs (Intel Xeon).", "r²SCAN+SOC single point with band energies (28 atoms, 32 k-points, with a search for the band edges over many further k-points): 30 s on 16 vCPUs (AMD EPYC).", "Together these used 34 vCPU-minutes.", "Of these, the runs added for a study of the band edges with spin–orbit coupling (methods run: r²SCAN+SOC) used 8.0 vCPU-minutes.", "A calculation may also rest on runs that weren't added for it."]}}